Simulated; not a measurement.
{"formula": "GaAl2As3", "space_group": "Cc", "property": "point defect", "of": {"defect": "Si on Ga's site"}, "method": {"name": "r²SCAN supercell at one k-point, searched from several starting structures in PBEsol, corrected for its size, and set against HSE06's band edges", "program": "VASP 6.6.1, with our DFT code for the band edges and the permittivity, and pydefect 0.10.1 for the correction", "known_error": "Twenty donors' levels were 0.15 eV from measured ones on average, but the seven deeper than 0.1 eV were 0.4 off and the worst 1.4; formation energies were 0.5 eV off for Schottky and Frenkel pairs, nearly all in halides, and a like calculation of neutral oxygen vacancies was 0.8 eV off."}, "notes": ["Charges from +1 to −1 were calculated, in a supercell of 48 atoms whose images lie 10.6 Å apart. There, at one mean-value k-point, away from Γ, VASP relaxed eleven defect structures with PBEsol, and then, with r²SCAN, the best at each charge that the defect held. A relaxation stops, often at its first step in the second functional, once it is predicted to gain under 4 meV more in the first or 8 meV in the second, and that gain is counted. One that runs out of steps may have up to 50 meV left. The size correction (after Kumagai and Oba) uses a static permittivity of 11.2.", "The remaining notes are on the crystal's structure and ground state.", "The gap in r²SCAN is typically 20 to 30% too narrow, by our tests."], "caution": "Some of these results are doubtful; see the notes after them.", "values": {"host_band_gap_eV": 2.08, "stable_charges": [1, -1], "further_charges_may_be_stable": true, "transition_levels": [{"charges": "+1/-1", "above_valence_band_eV": 2.0, "below_conduction_band_eV": 0.08}], "formation_energy_with_fermi_level_at_valence_band_top_eV": {"+1": -0.58, "-1": 3.42}, "formation_energy_with_fermi_level_in_mid_gap_eV": 0.46, "growth_for_these_energies": {"favours_the_defect": "most", "chemical_potentials_from_elements_at_0_K_eV": {"Si": 0.0, "Ga": -0.66}, "in_equilibrium_with": ["solid GaAs from the Materials Project", "solid SiAs (structure by analogy)"]}}, "structure": {"cell": {"a": 6.948, "b": 12.043, "c": 6.948, "beta": 109.41}, "sites": [["Ga", "4a", 0, 0.0831, 0], ["Al", "4a", 0.0001, 0.2499, 0.4999], ["Al", "4a", 0.4993, 0.0834, 0.4999], ["As", "4a", 0.3745, 0.4166, 0.1248], ["As", "4a", 0.3749, 0.2501, 0.6251], ["As", "4a", 0.3752, 0.0834, 0.125]], "relaxed_in": "r²SCAN", "starting_structure": "a calculated one from the Alexandria database"}, "ground_state": {"method": "r²SCAN", "program": "our DFT code", "energy_above_hull_meV_per_atom": 3, "magnetic_order": "none"}, "notes_on_the_results": {"notes": ["Aligned by the mean electrostatic potential, HSE06's valence-band top lies 0.21 eV below r²SCAN's, and its conduction-band bottom 0.08 eV above r²SCAN's, whose gap is 1.79 eV with the supercell's settings. Unless it is said below, a deep level stays put while those edges move, so its depth changes by that edge's shift.", "The level (+1/−1) takes more than one electron at once, but there the charge 0 lies 0.04 eV higher by a hydrogen-like estimate, so near that a negative U isn't shown.", "At a charge of +1, it has 4 As at 2.40 Å, where Ga had 4 As at 2.46 Å. At a charge of −1, it has 3 As at 2.42 Å and 1 Al at 2.93 Å, where Ga had 4 As at 2.46 Å (of which 1 As is now 3.64 Å away), and lies 1.4 Å off the site.", "These energies put the crystal 3 meV per atom above its competing phases of other formulas, which is within the functional's error, so it is taken as level with them, which narrows the chemical potentials' range or fixes them.", "With the Fermi level less than 0.58 eV above the valence-band top its energy is below zero, so it would form until it had pushed the Fermi level back.", "The level (+1/−1) lies so near the conduction-band bottom that the charge −1 may not be stable. Only the nearest neighbours are listed, so longer bonds may be left out."]}, "run_times": {"this_property": ["Our DFT code, r²SCAN single point (12 atoms, 36 k-points): 12 s on 4 vCPUs (AMD EPYC).", "Our DFT code, HSE06 single point with band energies (12 atoms, 36 k-points, bands at 1 k-point): 69 s on 16 vCPUs (AMD EPYC).", "Our DFT code, r²SCAN single point with band energies (12 atoms, 80 k-points, bands at 4 k-points): 15 s on 4 vCPUs (AMD EPYC).", "Our DFT code, r²SCAN DFPT Γ-point phonons, permittivity and Born charges with their ground state (12 atoms, 4×4×4 k-mesh, 6×6×6 k-mesh for the density and further k-points of its own for the field's response): 83 s on 16 vCPUs (AMD EPYC).", "pydefect, finite-size charge corrections, 10 runs: 2 to 3 s each on 4 vCPUs (AMD EPYC), summing to 24 s.", "Its runs, timed or not, include those on the perfect crystal, and any on an element, but not those behind its hull of competing phases."]}}